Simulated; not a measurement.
{"formula": "SrY2F8", "space_group": "C2/m", "property": "pair of antisites", "of": {"defect": "Sr and Y on each other's sites", "charge": 0}, "method": {"name": "r²SCAN supercell, relaxed in a fixed cell", "program": "dft", "known_error": "It wasn't checked against measurement; in our tests larger cells changed it by up to 0.52 eV, and may change it by more where the two atoms aren't neighbours or leave their sites."}, "notes": ["Two nearby atoms of unlike elements, from among Sr and Y, were exchanged in a supercell of 77 atoms that repeats every 10.2 Å, and all atoms were relaxed in the fixed cell.", "Only the neutral defect was calculated, though in a crystal with a gap a charged one may cost less.", "The remaining notes are on the crystal's structure and ground state.", "The gap of a halide in r²SCAN is typically 25 to 35% too narrow, by our tests."], "structure": {"cell": {"a": 6.891, "b": 10.237, "c": 4.203, "beta": 101.83}, "sites": [["Sr", "2a", 0, 0, 0], ["Y", "4h", 0, 0.3219, 0.5], ["F", "4g", 0, 0.2472, 0], ["F", "4i", 0.3794, 0, 0.2063], ["F", "8j", 0.1887, 0.1354, 0.5723]], "relaxed_in": "r²SCAN", "starting_structure": "a calculated one, made by putting other elements into a structure from the Materials Project or the Crystallography Open Database and relaxing it with the learned potential PET-OMat"}, "values": {"energy_to_exchange_two_nearby_atoms_eV": 1.33}, "ground_state": {"method": "r²SCAN", "program": "dft", "energy_above_hull_meV_per_atom": 22, "magnetic_order": "none"}, "notes_on_the_results": {"notes": ["The cheapest pair is Sr–Y (3.91 Å), whose exchange takes 1.33 eV.", "The mean distance to the atoms that were nearest to each site goes from 2.67 to 2.60 Å with Y on Sr's site (8 F, which end at 2.25 to 3.44 Å) and from 2.27 to 2.46 Å with Sr on Y's site (8 F). Those atoms are each site's nearest before the swap, and needn't be so afterwards. The distances that shorten by 0.4 Å or more, to under 3.6 Å, are 3 F–Y from 2.81 to 2.29 Å, 1 F–Y from 2.85 to 2.35 Å, 3 F–F from 3.61 to 3.14 Å and 2 F–F from 3.61 to 3.20 Å. One Y atom moves by 0.6 Å.", "The crystal's gap in r²SCAN is 7.90 eV, and the swap leaves no level deep in it, and no free electrons or holes. Its empty levels lie down to about 0.2 eV under the conduction band.", "One Sr lies 6.8 Å away, about as far as the supercell reaches, yet its bond to one F, which is 4.1 Å from the defect, goes from 2.85 to 2.96 Å. So the distortion may be that of the defect and its copies together, and a lone one's may differ. A learned potential (PET-OMat) gave DFT its first guesses. It also pushed the atoms around this pair to look for other minima, and the lowest that it reached in that way led DFT to a higher form. Also relaxed: Sr–Y (4.08 Å) from its first guess, 0.15 eV higher; Sr–Y (4.08 Å) from a pushed guess, 0.24 eV higher; Sr–Y (3.91 Å) from a pushed guess, 0.25 eV higher."]}, "run_times": {"this_property": ["The learned potential PET-OMat, relaxations of a supercell with an antisite pair (77 atoms, 2 defect positions): 56 s on 16 vCPUs (AMD EPYC).", "r²SCAN relaxation in a fixed cell, 5 runs (77 atoms, 9 k-points): from 29 s (4 steps) to 44 s (5 steps) on 16 vCPUs (AMD EPYC), summing to 3.0 min.", "r²SCAN single point, 11 runs (77 atoms): from 25 s (18 k-points) to 42 s (9 k-points, spin-polarised) on 16 vCPUs (AMD EPYC), summing to 6.6 min.", "r²SCAN single point, 2 runs (11 atoms): 5 s (63 k-points) and 8 s (126 k-points) on 4 vCPUs (AMD EPYC).", "Together these used 2.8 vCPU-hours.", "Its runs, timed or not, include those on the perfect crystal."]}}